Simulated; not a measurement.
{"formula": "Y4CoRh", "space_group": "C2/c", "property": "a calculation that gave no result", "of": {"calculation": "the spins' linear response", "settings": {"transition": "Curie", "functional": "r2SCAN"}}, "method": {"name": "the spins' linear response, for the crystal as relaxed in r²SCAN", "program": "dft"}, "notes": ["The remaining notes are on the crystal's structure and ground state.", "r²SCAN puts the magnetic metals Cr, Fe and Co too low in energy beside many of their compounds, so one that has been made can seem unstable, most of all where that element is among its competing phases.", "r²SCAN can give a metal moments that are too large, or that the real one lacks, and can choose the wrong order."], "caution": "The crystal's structure or ground state is in some doubt; see the notes after the results.", "structure": {"cell": {"a": 8.943, "b": 12.911, "c": 6.29, "beta": 124.55}, "sites": [["Y", "8f", 0.129, 0.1752, 0.099], ["Y", "8f", 0.1996, 0.4376, 0.2622], ["Co", "4e", 0, 1.0003, 0.25], ["Rh", "4e", 0, 0.6383, 0.25]], "relaxed_in": "r²SCAN", "starting_structure": "a calculated one from the Alexandria database"}, "ground_state": {"method": "r²SCAN", "program": "dft", "energy_above_hull_meV_per_atom": 63, "magnetic_order": "ferrimagnetic", "kind_of_order_is_decided_in_this_method": false}, "notes_on_the_results": {"notes": ["The calculation in r²SCAN gave no ordering temperature. The order doesn't hold on the finer mesh, since some of its spins turn over, so there are no values.", "The remaining notes are on the crystal's structure and ground state.", "The magnetic order is undecided, since the lowest states are too close to rank with confidence."]}, "run_times": {"this_calculation": ["r²SCAN single point (12 atoms, 60 k-points, spin-polarised, light settings): 27 s on 4 vCPUs (AMD EPYC).", "r²SCAN single point with exchange couplings (12 atoms, 320 k-points, spin-polarised): 51 min on 16 vCPUs (AMD EPYC).", "Together these used 14 vCPU-hours."]}}